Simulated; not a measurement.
{"material": "P6₃/mmc Nb₂AlC(0001) on R-3m HgIn(10-14)", "family": "joints between two conductors", "design": {"substrate": "HgIn", "film": "Nb2AlC", "fit": 1}, "method": "One abrupt interface between two stoichiometric slabs in vacuum, at 0 K, with the film strained to the substrate. Indices are on the axes of each space group's standard setting. Each crystal was relaxed beforehand in r²SCAN+rVV10 in VASP. The learned potential PET-MAD ranked its faces and endings, and with D3 chose the arrangement, and but for magnetic metals and some other magnets set the film's thinning and inner displacements and each slab's far face, which DFT holds as they are. r²SCAN+rVV10 in our DFT code (PAW, 480 eV, dipole correction) relaxed up to 6 Å on each side of the interface, and the same atoms of each slab alone, for up to three pairs of endings. The values are those of the pair with the highest work of separation less the cost of its two cuts, which is the potential's less what the bare slabs gain in DFT.", "check_against_measurements": {"summary": "The works were compared with published values for 30 pairs. The 6 pairs of solid elements, whose values rest on estimated surface energies, were 0.27 J/m² off (root mean square), but the 24 of a metal on a carbide, nitride or boride, mostly measured as liquid drops and then raised by 28% (the median by which the solid metals' calculated surface energies exceed their liquids' measured surface tensions), were 1.3 J/m² too high on average, and their differences hardly beat predicting none (1.15 against 1.26 J/m²). The work functions of 41 faces, nearly all of elements, were 0.31 eV off, and 0.11 eV too low on average. Works between other compounds, and the distance, are unchecked. About a fifth of the library was added after this comparison: most of its magnets, ordered alloys and semimetals, every crystal of over 24 atoms, and those with Pr, Nd or a noble gas.", "properties": {"work of separation": {"bar": "missed, with an error in a change of 1.18 J/m², against a bar of 0.45 and 1.44 for predicting no change", "least_change_taken_as_resolved": "1.45 J/m²"}, "contact potential": {"bar": "missed, with an error in a change of 0.41 eV, against a bar of 0.30 and 0.82 for predicting no change", "least_change_taken_as_resolved": "0.45 eV"}}}, "warnings": ["Nothing tests how far the two crystals would react in time, or whether this interface could be grown. Other faces, endings or oxygen contents can give very different values."], "caution": "Some of these results are doubtful; see the notes after them.", "substrate": {"formula": "HgIn", "space_group": "R-3m", "lattice_lengths_A": [3.67, 3.67, 12.975], "face": "(10-14)", "cells_in_the_ending": 1, "outer_planes_before_relaxing": "HgIn, HgIn at 2.3 Å", "on_the_relaxed_bare_face": "each element's outermost atom lies at a depth of 0.0 Å for Hg and 0.3 Å for In", "bare_work_function_eV": 4.2}, "film": {"formula": "Nb2AlC", "space_group": "P6_3/mmc", "lattice_lengths_A": [3.097, 3.097, 13.922], "face": "(0001)", "cells_in_the_ending": 1, "outer_planes_before_relaxing": "Nb, C at 1.3 Å, Nb at 2.5 Å", "on_the_relaxed_bare_face": "each element's outermost atom lies at a depth of 0.0 Å for Nb, 1.2 Å for C and 4.7 Å for Al", "note": "The lattice lengths are the unstrained crystal's, and the bare levels the strained film's.", "bare_work_function_eV": 4.83}, "fit": "8 cells of Nb₂AlC(0001) on 3 of HgIn(10-14), with [11-20] along [20-2-1], in 66.7 Å² and 100 atoms; the film is strained by +2.6% and −2.2% in the plane and +0.0% along its normal", "values": {"work_of_separation_J_per_m2": 3.0, "shortest_distance_across_A": 2.87, "contact_potential_eV": 0.63}, "standard_errors": {}, "definitions": {"work_of_separation_J_per_m2": "The energy to part the interface into two relaxed slabs, with the film still strained.", "shortest_distance_across_A": "The shortest distance between an atom of the substrate and one of the film.", "contact_potential_eV": "The film's work function less the substrate's, on the bare faces that join."}, "search": ["the learned potential PET-MAD, with D3's dispersion, relaxed 32 placings of 2 pairs of endings, and has a work of separation of 3.08 J/m² for this one", "HgIn ends, before relaxing and in one cell of its face, in HgIn, HgIn at 2.3 Å", "Nb₂AlC ends, before relaxing and in one cell of its face, in Nb, C at 1.3 Å, Nb at 2.5 Å"], "other_endings": ["in the same DFT with Nb₂AlC ending in Al, Nb at 2.2 Å, which ranks 1.13 J/m² behind: contact potential +0.06 eV and work of separation 1.88 J/m², with a bare work function of 4.26 eV for Nb₂AlC and Al–Hg nearest across (its joined cell's furthest atom, of In, moved 0.72 Å; less sure, for a rearranged bare slab)"], "bonding": "shortest distance across 2.87 Å (Nb–Hg, the film's atom first); contacts within 1.17 times their covalent radii and 0.7 Å of both atoms' shortest: Nb–Hg 13.5 per nm² at 2.87–3.43 Å, Nb–In 13.5 per nm² at 2.91–3.43 Å", "structure": {"cell_A": [[0.0, 6.055, 0.0], [-11.01, 0.0, 0.0], [0.0, 0.0, 40.32]], "symbols": "Hg In Hg In Hg In Hg In Hg In Hg In Hg In Hg In Hg In Hg In Hg In Hg In Hg In Hg In Hg In Hg In Hg In Hg In Al Nb C Nb Al Nb C Nb Al Nb C Nb Al Nb C Nb Al Nb C Nb Al Nb C Nb Al Nb C Nb Al Nb C Nb Al Nb C Nb Al Nb C Nb Al Nb C Nb Al Nb C Nb Al Nb C Nb Al Nb C Nb Al Nb C Nb Al Nb C Nb", "substrate_atoms": 36, "positions_from_the_learned_potential_A": [[-5.52, 1.73, 7.37], [-5.51, 4.76, 7.78], [-7.35, 3.21, 9.87], [-7.34, 0.24, 9.98], [-5.5, 5.44, 12.2], [-5.5, 2.41, 12.2], [-7.34, 1.68, 14.48], [-7.51, 4.71, 14.71], [-5.45, 3.63, 16.72], [-5.52, 0.6, 16.67], [-6.87, 5.02, 18.99], [-7.21, 2.0, 18.89], [-1.85, 1.73, 7.37], [-1.84, 4.76, 7.78], [-3.68, 3.21, 9.87], [-3.67, 0.24, 9.98], [-1.84, 5.44, 12.2], [-1.84, 2.41, 12.2], [-3.69, 1.61, 14.46], [-3.75, 4.63, 14.41], [-1.84, 3.73, 16.49], [-1.86, 0.66, 16.61], [-3.59, 0.44, 18.94], [-3.45, 3.44, 18.92], [-9.19, 1.73, 7.37], [-9.18, 4.76, 7.78], [-0.01, 3.21, 9.87], [-11.01, 0.24, 9.98], [-9.17, 5.44, 12.2], [-9.17, 2.41, 12.2], [-0.03, 1.87, 14.49], [-10.99, 4.9, 14.49], [-9.27, 4.75, 17.09], [-9.28, 1.74, 16.81], [-0.0, 0.44, 18.92], [-0.23, 3.43, 18.91], [-6.42, 1.98, 32.95], [-7.37, 3.5, 30.73], [-8.29, 1.98, 29.5], [-6.46, 1.98, 28.25], [-7.4, 3.5, 26.02], [-6.44, 1.98, 23.79], [-8.3, 1.98, 22.58], [-7.36, 3.49, 21.36], [-3.66, 0.47, 32.95], [-4.61, 1.98, 30.73], [-5.54, 0.47, 29.5], [-3.71, 0.47, 28.25], [-4.64, 1.98, 26.02], [-3.71, 0.47, 23.78], [-5.54, 0.47, 22.53], [-4.6, 1.98, 21.28], [-6.42, 5.01, 32.95], [-7.37, 0.47, 30.73], [-8.29, 5.01, 29.5], [-6.46, 5.01, 28.25], [-7.4, 0.47, 26.02], [-6.45, 5.01, 23.79], [-8.3, 5.01, 22.57], [-7.37, 0.48, 21.36], [-3.66, 3.5, 32.95], [-4.61, 5.01, 30.73], [-5.54, 3.5, 29.5], [-3.71, 3.5, 28.25], [-4.64, 5.01, 26.02], [-3.71, 3.49, 23.77], [-5.53, 3.5, 22.52], [-4.58, 5.01, 21.3], [-0.91, 1.98, 32.95], [-1.86, 3.5, 30.73], [-2.79, 1.98, 29.5], [-0.96, 1.98, 28.25], [-1.89, 3.5, 26.02], [-0.96, 1.98, 23.78], [-2.79, 1.97, 22.51], [-1.82, 3.49, 21.36], [-9.17, 0.47, 32.95], [-10.12, 1.98, 30.73], [-0.03, 0.47, 29.5], [-9.22, 0.47, 28.25], [-10.15, 1.98, 26.02], [-9.22, 0.47, 23.79], [-0.01, 0.46, 22.54], [-10.1, 1.98, 21.28], [-0.91, 5.01, 32.95], [-1.86, 0.47, 30.73], [-2.79, 5.01, 29.5], [-0.96, 5.01, 28.25], [-1.89, 0.47, 26.02], [-0.96, 5.01, 23.78], [-2.78, 5.02, 22.51], [-1.82, 0.47, 21.31], [-9.17, 3.5, 32.95], [-10.12, 5.01, 30.73], [-0.03, 3.5, 29.5], [-9.22, 3.5, 28.25], [-10.15, 5.01, 26.02], [-9.21, 3.49, 23.8], [-11.01, 3.49, 22.56], [-10.11, 5.0, 21.29]], "relaxed_positions_A": [[-5.52, 1.73, 7.37], [-5.51, 4.76, 7.78], [-7.35, 3.21, 9.87], [-7.34, 0.24, 9.98], [-5.5, 5.44, 12.2], [-5.5, 2.41, 12.2], [-7.33, 1.7, 14.44], [-7.41, 4.73, 14.58], [-5.47, 3.67, 16.69], [-5.47, 0.62, 16.59], [-7.04, 5.06, 18.94], [-6.99, 2.05, 18.89], [-1.85, 1.73, 7.37], [-1.84, 4.76, 7.78], [-3.68, 3.21, 9.87], [-3.67, 0.24, 9.98], [-1.84, 5.44, 12.2], [-1.84, 2.41, 12.2], [-3.6, 1.43, 14.41], [-3.71, 4.45, 14.38], [-1.83, 3.77, 16.55], [-1.82, 0.72, 16.76], [-3.69, 0.44, 18.96], [-3.48, 3.48, 18.92], [-9.19, 1.73, 7.37], [-9.18, 4.76, 7.78], [-0.01, 3.21, 9.87], [-11.01, 0.24, 9.98], [-9.17, 5.44, 12.2], [-9.17, 2.41, 12.2], [-0.07, 1.8, 14.48], [-10.99, 4.83, 14.48], [-9.24, 4.66, 16.93], [-9.21, 1.66, 16.77], [0.15, 0.46, 18.95], [-0.13, 3.48, 18.91], [-6.42, 2.0, 32.98], [-7.37, 3.51, 30.76], [-8.3, 2.0, 29.53], [-6.47, 2.0, 28.28], [-7.4, 3.52, 26.05], [-6.44, 2.0, 23.82], [-8.28, 2.0, 22.57], [-7.34, 3.52, 21.37], [-3.67, 0.49, 32.98], [-4.62, 2.0, 30.76], [-5.55, 0.49, 29.53], [-3.72, 0.49, 28.28], [-4.65, 2.0, 26.05], [-3.7, 0.49, 23.8], [-5.52, 0.49, 22.54], [-4.58, 2.01, 21.32], [-6.42, 5.03, 32.98], [-7.37, 0.49, 30.76], [-8.3, 5.03, 29.53], [-6.47, 5.03, 28.28], [-7.4, 0.49, 26.05], [-6.44, 5.03, 23.81], [-8.28, 5.03, 22.56], [-7.34, 0.5, 21.37], [-3.67, 3.52, 32.98], [-4.62, 5.03, 30.76], [-5.55, 3.52, 29.53], [-3.72, 3.52, 28.28], [-4.65, 5.03, 26.05], [-3.69, 3.51, 23.8], [-5.52, 3.51, 22.55], [-4.58, 5.02, 21.33], [-0.92, 2.0, 32.98], [-1.87, 3.51, 30.76], [-2.8, 2.0, 29.53], [-0.97, 2.0, 28.28], [-1.9, 3.52, 26.05], [-0.94, 1.99, 23.81], [-2.76, 1.99, 22.53], [-1.81, 3.51, 21.36], [-9.18, 0.49, 32.98], [-10.13, 2.0, 30.76], [-0.04, 0.49, 29.53], [-9.22, 0.49, 28.28], [-10.16, 2.0, 26.05], [-9.2, 0.49, 23.81], [-0.01, 0.48, 22.54], [-10.09, 2.0, 21.33], [-0.92, 5.03, 32.98], [-1.87, 0.49, 30.76], [-2.8, 5.03, 29.53], [-0.97, 5.03, 28.28], [-1.9, 0.49, 26.05], [-0.94, 5.03, 23.8], [-2.76, 5.04, 22.53], [-1.81, 0.49, 21.32], [-9.18, 3.52, 32.98], [-10.13, 5.03, 30.76], [-0.04, 3.52, 29.53], [-9.22, 3.52, 28.28], [-10.16, 5.03, 26.05], [-9.2, 3.52, 23.82], [-11.0, 3.51, 22.57], [-10.09, 5.02, 21.33]], "largest_force_eV_per_A": 0.076}, "notes_on_the_results": {"warnings": ["Alone, the slab of HgIn has rearranged, moving an atom of Hg by 1.6 Å. Its bare levels are that slab's, and the work is measured against it."]}, "run_times": ["structure search with the learned potential PET-MAD and D3 (100 atoms): 173 s on 16 vCPUs (AMD EPYC).", "r²SCAN+rVV10 relaxation of a slab in our DFT code, 5 runs (36 to 100 atoms): 50 to 700 s each on 16 vCPUs (Intel Xeon).", "r²SCAN+rVV10 single point of a slab in our DFT code, 5 runs (36 to 100 atoms): 64 to 301 s each on 16 vCPUs (Intel Xeon)."]}